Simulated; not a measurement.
{"property": "migration barrier, by several methods", "host": "YF3", "host_structure": "orthorhombic", "defect": "interstitial W", "charge": 2, "unpaired_electrons": 2, "definition": "The highest point of the lowest path that was found on which the guest can travel without end in at least one direction, counted from the defect's lowest form (a form is a relaxed local minimum), at a fixed charge and spin. As for diffusion in equilibrium, the path needn't pass through that form, though a guest that starts there has to get out of it first. The guest may take a host atom's site while that atom stays beside it (within 3.3 Å for the lowest form, unless the path has a lower one, and about 4.6 Å on the way, or 0.3 Å more in the larger cell). It leaves out the energy to form the defect, and any trapping at others. That path is r²SCAN's, for travel along [0 1 0]. A rough first look in r²SCAN tried the charges +6, +5, +4, +3 and +2. This one was taken as the lowest of those over part of the gap. It needn't be the stable one at a given Fermi level.", "in_every_method": "The structures are r²SCAN's, in fixed supercells on the host's r²SCAN lattice, and the other methods' values are at those. A method shares the doubts of those that it builds on. There is no zero-point, thermal or spin–orbit term, and the two functionals have no added dispersion term. The number of unpaired electrons is held. A charged cell has a uniform background, and no correction, which would nearly cancel in a barrier.", "check_against_measurements": "Only the two functionals were set against measurements of anything like this defect. The search can miss a lower form or path, which no later method would mend, and a measured barrier can include trapping or be along a harder direction.", "methods": [{"method": "r²SCAN", "program": "dft", "how": "Plane-wave PAW DFT, on the host's r²SCAN lattice, with the supercell fixed and all atoms free. Forms were relaxed from many starts and joined by climbing-image elastic bands, in r²SCAN at 420 eV, in 64 sites with one mean-value k-point. The search then went on from its low forms and hops in 256 sites with the Γ point. In all it took 193 relaxations and 149 bands in r²SCAN. r²SCAN's barrier is from single points on the deciding structures, at 520 eV with one mean-value k-point. Those runs were made earlier, and aren't among the times below.", "known_error": "It missed 10 loosely measured barriers of interstitials, most in nitrides, by 0.43 eV on average (at worst 1.15 too low).", "barrier_eV": 1.79}, {"method": "HSE06", "program": "dft", "how": "r²SCAN's value, plus the change from r²SCAN to HSE06 in self-consistent single points, in 64 sites at 520 eV with one mean-value k-point.", "known_error": "With its own structures it did about as well as r²SCAN on those.", "barrier_eV": 1.81}, {"method": "RPA+ on r²SCAN's orbitals", "program": "dft", "how": "r²SCAN's value, plus the change from r²SCAN to exact exchange with random-phase correlation and a local short-range correction, evaluated once on r²SCAN's orbitals. That is for the whole cell of 64 sites at 500 eV, without the cores' correlation, at the one k-point (½, ½, 0).", "known_error": "It wasn't checked on this sort of defect, and was no nearer than r²SCAN to other guests' measured barriers. Another k-point moved its change by up to 0.24 eV in a test with a small gap, and by 0.03 or less in four others.", "barrier_eV": 1.89, "each_run_with_its_scf": ["10.8 minutes on 32 vCPUs, with 18 GiB", "11.3 minutes on 32 vCPUs, with 18 GiB"]}, {"method": "RPA+ on HSE06's orbitals", "program": "dft", "how": "HSE06's value, plus the change from HSE06 to exact exchange with random-phase correlation and a local short-range correction, evaluated once on HSE06's orbitals. That is for the whole cell of 64 sites at 500 eV, without the cores' correlation, at the one k-point (½, ½, 0).", "known_error": "It wasn't checked on this sort of defect, and was no nearer than r²SCAN to other guests' measured barriers. Other k-points moved its change by up to 0.05 eV in five hops in Si and Ge.", "barrier_eV": 1.9, "each_run_with_its_scf": ["15.8 minutes on 32 vCPUs, with 24 GiB", "15.4 minutes on 32 vCPUs, with 24 GiB"]}, {"method": "CCSD(T) embedded in RPA+", "program": "dft", "how": "The value in RPA+ on HSE06's orbitals, plus the change when coupled cluster with singles, doubles and perturbative triples replaces it for a region around the defect, in the same cell and at the same k-point. It keeps about 8 to 11 virtual natural orbitals for each occupied one, with an MP2 correction for more. The rest of the crystal stays in RPA+.", "known_error": "It wasn't checked on this sort of defect, and was no nearer than r²SCAN to other guests' measured barriers. A larger region or more virtual orbitals moved it by up to 0.03 eV in five simple closed-shell hops.", "why_null": "It wasn't run, since a region of whole shells, with all the nearest neighbours of the atoms that change, would have over about 33 occupied orbitals, the limit that was set for these machines' memory.", "barrier_eV": null}], "structures": {"about": "r²SCAN's places in the smaller cell, in Å, of the atoms near the change, at the minimum and then at the saddle, where like atoms are paired by nearness. The saddle needn't lie beside the minimum, so the arrows needn't show a single hop, and an atom's periodic image may be nearer to the guest than the place that is shown.", "unit_cell_ang": [[6.374, 0.0, 0.0], [0.0, 6.862, 0.0], [0.0, 0.0, 4.377]], "supercell_ang": [[6.374, 6.862, 0.0], [-6.374, 6.862, 0.0], [-6.374, 0.0, 8.754]], "atoms": ["W 0.00 0.00 0.00 → -0.78 0.78 -0.27", "F -2.03 0.30 -0.52 → -2.53 0.06 -0.84", "F 0.40 1.86 0.71 → 0.57 1.89 0.70", "F -0.40 -1.86 -0.71 → -0.30 -1.32 -0.30", "F -1.18 -0.29 1.69 → -1.13 -0.69 2.01", "F 1.18 0.29 -1.69 → 0.92 0.44 -1.44", "F -2.11 2.91 -0.54 → -1.82 2.60 -0.57", "F 2.03 -0.30 0.52 → 2.16 -0.42 0.58", "F -3.01 1.73 1.83 → -2.65 1.42 1.42", "Y -0.98 1.77 -2.22 → -1.13 1.94 -2.73", "F -1.00 -0.43 -2.79 → -1.00 -0.42 -2.78", "F 1.00 0.44 2.79 → 1.05 0.40 2.79", "Y 0.98 -1.77 2.22 → 0.92 -1.75 2.04", "Y -0.84 1.86 2.68 → -0.77 1.74 2.64", "F 0.96 2.89 -1.68 → 0.87 2.90 -1.84", "Y -2.48 -1.83 0.39 → -2.48 -1.88 0.45", "Y 2.49 1.83 -0.39 → 2.48 1.74 -0.38"]}, "run_times": ["r²SCAN single point, in the DFT code, 2 runs (65 atoms): 11 s each on 16 vCPUs (AMD EPYC).", "HSE06 single point, in the DFT code, 2 runs (65 atoms): 59 to 67 s each on 16 vCPUs (AMD EPYC).", "RPA+ single point on r²SCAN's orbitals, in the DFT code, 2 runs (65 atoms): 646 to 681 s each on 32 vCPUs (AMD EPYC).", "RPA+ single point on HSE06's orbitals, in the DFT code, 2 runs (65 atoms): 929 to 947 s each on 32 vCPUs (AMD EPYC)."]}